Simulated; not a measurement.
{"formula": "Ag4Au5", "space_group": "I4/mmm", "property": "plasma frequency and Fermi velocity", "method": {"name": "r²SCAN", "program": "The DFT code and BoltzTraP2 26.3.1", "known_error": "In our tests on 28 metals, its plasma frequencies missed the measured ones by 13% in the median and were mostly too high, most of all in the magnets Fe and FeSn, at 1.7 and 2.6 times the measured."}, "notes": ["BoltzTraP2 interpolated the bands from 2280 irreducible k-points. The sums over the Fermi surface are at 300 K, without spin–orbit coupling. The plasma frequency is Drude's, unscreened. All electrons are taken to have one mean free path λ, which isn't calculated. Correlations that make electrons heavier are left out."], "caution": "The crystal's structure or ground state is in some doubt; see the notes after the results.", "values": {"plasma_frequency_eV": 8.25, "rms_fermi_velocity_1e5_m_per_s": 13.1, "resistivity_times_mean_free_path_1e-16_ohm_m2": 9.67, "lowest_plasma_frequency_eV": 7.96, "highest_plasma_frequency_eV": 8.8, "resistivity_times_mean_free_path_along_best_axis_1e-16_ohm_m2": 8.3, "resistivity_times_mean_free_path_along_worst_axis_1e-16_ohm_m2": 10.5}, "structure": {"cell": {"a": 10.099, "c": 3.092}, "sites": [["Ag", "8i", 0.3349, 0, 0], ["Au", "2a", 0, 0, 0], ["Au", "8h", 0.3324, 0.3324, 0]], "relaxed_in": "r²SCAN", "starting_structure": "a calculated one from the Alexandria database"}, "ground_state": {"method": "r²SCAN", "program": "dft", "energy_above_hull_meV_per_atom": 56, "magnetic_order": "none"}, "notes_on_the_results": {"notes": ["The plasma frequency is 7.96 eV in the ab plane and 8.80 along c, with a root mean square of 8.25. On their own k-mesh, these sums have 0.26 states per eV and atom at the Fermi level.", "The resistivity times λ is 10.5 × 10⁻¹⁶ Ω m² in the ab plane and 8.30 along c, with a harmonic mean of 9.67.", "The remaining notes are on the crystal's structure and ground state.", "Another structure of this formula, one from Alexandria in space group I4/mmm too, with much the same sites, lies 45 meV per atom below the crystal."]}, "run_times": {"this_property": ["r²SCAN single point with band energies (9 atoms, 375 k-points, bands at 78 k-points): 27 s on 4 vCPUs (Intel Xeon).", "r²SCAN single point with band energies, 11 runs (9 atoms, 375 k-points): from 7 s (bands at 462 k-points) to 40 s (bands at 320 k-points) on 16 vCPUs, summing to 3.8 min.", "BoltzTraP2, band interpolation and Boltzmann transport, 5 runs (9 atoms, 7 bands): from 12 s (345 irreducible k-points) to 44 s (2,280 irreducible k-points) on 4 vCPUs (AMD EPYC), summing to 1.8 min.", "Together these used 70 vCPU-minutes."]}}